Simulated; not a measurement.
{"series": "Al through sheets with one chalcogen vacancy in the upper face", "what_changes": "the sheet", "about": "These values are gathered from the members' own records, and the series may have further members that aren't given here. A pair of members is compared in the methods that have both. The methods disagree on it if two put it in opposite orders, each by more than any stated margin, and it's otherwise too close to tell if one is within that margin. Signs are counted likewise. A percentage is null where the mean size is within the margin. Agreement between methods doesn't show that they're right.", "quantities": [{"quantity": "the barrier for one neutral atom to pass through, from where it lands on the upper face (0 where it falls into the opening; a low one can hide a deep trap, as it leaves out the energy to get away), in eV", "methods_and_checks": ["Plane-wave PAW DFT in our DFT code, on a neutral, free-standing sheet. r²SCAN+rVV10 (in TaS₂ and NbS₂, rev-vdW-DF2) relaxed the minima and paths, which the learned potential PET-MAD-S 1.6 proposed, and the other functionals are single points at its structures. The barriers are unchecked, as we found no measured one for a metal's passage through a known opening. Against related measurements, mostly on supported sheets or bulk crystals, r²SCAN+rVV10 missed two of our marks. Taking a top under the free atom's energy plus 0.3 eV as passable, it gave 4 of 5 reported outcomes (3 of them inferred with DFT's help), but not the only one that was blocked, Au at bilayer silica. For K on graphene it gave a binding 46% (0.46 eV) stronger, and a height just over 7% lower, than those on graphite, against marks of 25% and 7%. It met our marks on 6 bond lengths in graphene's holes (1.2% off on average; 4 are EXAFS fits of N-doped carbon powders) and on adatoms' sites and magnetism (5 of 6 right, but not Co's site). The search can miss a lower path or minimum. A second one, with other random starts and twice the effort, moved 5 of 58 random cases' barriers by over 0.1 eV: one down by 0.4 eV (53%), and four up by 8 to 14%. Another learned potential led DFT to a barrier over 0.1 eV lower in 2 of 27 (by 4 to 5%), and to such a deeper minimum in 1 of 28 (by 7% of its binding). Cells about twice as large moved 10 barriers by 0.05 eV on average (1.5% of their mean, but 45% of the smallest), and their binding energies by up to 7%, though the cases that depend most on the k-mesh weren't among them. In 4 cases VASP, on the same structures, differed by up to 0.02 eV in the barrier (at most 8%) and up to 0.13 eV in the binding energy (29% of that one)."], "members": [{"member": "monolayer 1H-MoSe₂", "note": "In r²SCAN+rVV10 the cell's moment is 3 μB at the upper landing and 1 at the top, so the barrier assumes that the spin changes freely on the way.", "r²SCAN+rVV10": 2.89, "HSE06+rVV10": 2.8, "rev-vdW-DF2": 2.88, "RPBE": 2.89}, {"member": "monolayer 1H-MoS₂", "note": "In r²SCAN+rVV10 the cell's moment is 3 μB at the upper landing and 1 at the top, so the barrier assumes that the spin changes freely on the way.", "r²SCAN+rVV10": 4.17, "HSE06+rVV10": 4.04, "rev-vdW-DF2": 4.17, "RPBE": 4.21}, {"member": "monolayer 1H-MoTe₂", "r²SCAN+rVV10": 3.22, "HSE06+rVV10": 3.51, "rev-vdW-DF2": 3.19, "RPBE": 3.06}, {"member": "monolayer 1H-NbS₂", "rev-vdW-DF2": 2.35, "RPBE": 2.05}, {"member": "monolayer 1H-TaS₂", "rev-vdW-DF2": 2.99, "r²SCAN+rVV10": 3.01, "RPBE": 2.98}, {"member": "monolayer 1H-WSe₂", "note": "In r²SCAN+rVV10 the cell's moment is 3 μB at the upper landing and 1 at the top, so the barrier assumes that the spin changes freely on the way.", "r²SCAN+rVV10": 3.26, "HSE06+rVV10": 3.43, "rev-vdW-DF2": 3.17, "RPBE": 3.24}, {"member": "monolayer 1H-WS₂", "note": "In r²SCAN+rVV10 the cell's moment is 3 μB at the upper landing and 1 at the top, so the barrier assumes that the spin changes freely on the way.", "r²SCAN+rVV10": 4.89, "HSE06+rVV10": 4.93, "rev-vdW-DF2": 4.88, "RPBE": 4.97}, {"member": "monolayer 1T-HfSe₂", "note": "In r²SCAN+rVV10 the cell's moment is 1 μB at the upper landing and 3 at the top, so the barrier assumes that the spin changes freely on the way.", "r²SCAN+rVV10": 1.6, "HSE06+rVV10": 1.72, "rev-vdW-DF2": 1.58, "RPBE": 1.4}, {"member": "monolayer 1T-HfS₂", "r²SCAN+rVV10": 2.28, "HSE06+rVV10": 2.34, "rev-vdW-DF2": 2.06, "RPBE": 2.24}, {"member": "monolayer 1T-PtSe₂", "note": "The finer k-mesh moved r²SCAN+rVV10's binding energy from 4.53 to 4.81 eV, so it probably depends on the cell's size too. On that mesh the guest leaves a band partly filled, which at this coverage costs an energy that a lone atom wouldn't pay. The finer k-mesh moved r²SCAN+rVV10's barrier from 2.00 to 2.63 eV, so it probably depends on the cell's size too. On that mesh the guest leaves a band partly filled, which at this coverage costs an energy that a lone atom wouldn't pay.", "r²SCAN+rVV10": 2.63, "HSE06+rVV10": 2.83, "rev-vdW-DF2": 2.38, "RPBE": 2.18}, {"member": "monolayer 1T-PtS₂", "note": "In r²SCAN+rVV10 the cell's moment is 1 μB at the upper landing and 3 at the top, so the barrier assumes that the spin changes freely on the way. The finer k-mesh moved r²SCAN+rVV10's barrier from 1.72 to 2.21 eV, so it probably depends on the cell's size too.", "r²SCAN+rVV10": 2.21, "HSE06+rVV10": 2.46, "rev-vdW-DF2": 2.23, "RPBE": 2.0}, {"member": "monolayer 1T-SnS₂", "note": "A trap lies on the path, out of which the atom has to climb about 2.6 eV in r²SCAN+rVV10, more than the barrier from above. On the way from below the atom meets a trap, out of which it has to climb about 2.8 eV in r²SCAN+rVV10, more than the barrier from that side. The highest hop stays outside the sheet, on one face, so the crossing itself is easier than the barrier. The finer k-mesh moved r²SCAN+rVV10's barrier from 0.76 to 0.92 eV, so it probably depends on the cell's size too.", "r²SCAN+rVV10": 0.92, "HSE06+rVV10": 0.96, "rev-vdW-DF2": 0.62, "RPBE": 0.7}, {"member": "monolayer 1T-TiS₂", "r²SCAN+rVV10": 1.47, "HSE06+rVV10": 1.48, "rev-vdW-DF2": 1.41, "RPBE": 1.35}, {"member": "monolayer 1T-ZrS₂", "r²SCAN+rVV10": 1.95, "HSE06+rVV10": 1.82, "rev-vdW-DF2": 1.71, "RPBE": 1.82}, {"member": "monolayer GaS", "note": "A trap lies on the path, out of which the atom has to climb about 3.0 eV in r²SCAN+rVV10, more than the barrier from above. On the way from below the atom meets a trap, out of which it has to climb about 2.6 eV in r²SCAN+rVV10, more than the barrier from that side.", "r²SCAN+rVV10": 1.68, "HSE06+rVV10": 1.83, "rev-vdW-DF2": 1.62, "RPBE": 1.54}, {"member": "monolayer GaSe", "note": "A trap lies on the path, out of which the atom has to climb about 2.6 eV in r²SCAN+rVV10, more than the barrier from above. On the way from below the atom meets a trap, out of which it has to climb about 2.0 eV in r²SCAN+rVV10, more than the barrier from that side. The finer k-mesh moved r²SCAN+rVV10's barrier from 1.50 to 1.78 eV, so it probably depends on the cell's size too.", "r²SCAN+rVV10": 1.78, "HSE06+rVV10": 1.81, "rev-vdW-DF2": 1.26, "RPBE": 1.19}, {"member": "monolayer InSe", "note": "A trap lies on the path, out of which the atom has to climb about 2.1 eV in r²SCAN+rVV10, more than the barrier from above. On the way from below the atom meets a trap, out of which it has to climb about 1.8 eV in r²SCAN+rVV10, more than the barrier from that side.", "r²SCAN+rVV10": 0.96, "HSE06+rVV10": 1.0, "rev-vdW-DF2": 0.88, "RPBE": 0.88}]}, {"quantity": "the atom's binding energy in the deepest minimum that was found at the opening with the sheet's atoms in their places, from the free atom (positive where it binds), in eV", "methods_and_checks": ["Plane-wave PAW DFT in our DFT code, on a neutral, free-standing sheet. r²SCAN+rVV10 (in TaS₂ and NbS₂, rev-vdW-DF2) relaxed the minima and paths, which the learned potential PET-MAD-S 1.6 proposed, and the other functionals are single points at its structures. The barriers are unchecked, as we found no measured one for a metal's passage through a known opening. Against related measurements, mostly on supported sheets or bulk crystals, r²SCAN+rVV10 missed two of our marks. Taking a top under the free atom's energy plus 0.3 eV as passable, it gave 4 of 5 reported outcomes (3 of them inferred with DFT's help), but not the only one that was blocked, Au at bilayer silica. For K on graphene it gave a binding 46% (0.46 eV) stronger, and a height just over 7% lower, than those on graphite, against marks of 25% and 7%. It met our marks on 6 bond lengths in graphene's holes (1.2% off on average; 4 are EXAFS fits of N-doped carbon powders) and on adatoms' sites and magnetism (5 of 6 right, but not Co's site). The search can miss a lower path or minimum. A second one, with other random starts and twice the effort, moved 5 of 58 random cases' barriers by over 0.1 eV: one down by 0.4 eV (53%), and four up by 8 to 14%. Another learned potential led DFT to a barrier over 0.1 eV lower in 2 of 27 (by 4 to 5%), and to such a deeper minimum in 1 of 28 (by 7% of its binding). Cells about twice as large moved 10 barriers by 0.05 eV on average (1.5% of their mean, but 45% of the smallest), and their binding energies by up to 7%, though the cases that depend most on the k-mesh weren't among them. In 4 cases VASP, on the same structures, differed by up to 0.02 eV in the barrier (at most 8%) and up to 0.13 eV in the binding energy (29% of that one)."], "members": [{"member": "monolayer 1H-MoSe₂", "r²SCAN+rVV10": 3.17, "HSE06+rVV10": 3.5, "rev-vdW-DF2": 2.73, "RPBE": 2.3}, {"member": "monolayer 1H-MoS₂", "r²SCAN+rVV10": 2.97, "HSE06+rVV10": 3.28, "rev-vdW-DF2": 2.57, "RPBE": 2.1}, {"member": "monolayer 1H-MoTe₂", "r²SCAN+rVV10": 4.03, "HSE06+rVV10": 4.44, "rev-vdW-DF2": 3.67, "RPBE": 3.16}, {"member": "monolayer 1H-NbS₂", "rev-vdW-DF2": 3.54, "r²SCAN+rVV10": 3.88, "RPBE": 3.1}, {"member": "monolayer 1H-TaS₂", "rev-vdW-DF2": 3.28, "r²SCAN+rVV10": 3.47, "RPBE": 2.86}, {"member": "monolayer 1H-WSe₂", "r²SCAN+rVV10": 2.83, "HSE06+rVV10": 3.05, "rev-vdW-DF2": 2.41, "RPBE": 1.96}, {"member": "monolayer 1H-WS₂", "r²SCAN+rVV10": 2.6, "HSE06+rVV10": 2.8, "rev-vdW-DF2": 2.21, "RPBE": 1.73}, {"member": "monolayer 1T-HfSe₂", "r²SCAN+rVV10": 2.63, "HSE06+rVV10": 2.66, "rev-vdW-DF2": 2.45, "RPBE": 2.08}, {"member": "monolayer 1T-HfS₂", "r²SCAN+rVV10": 2.7, "HSE06+rVV10": 2.71, "rev-vdW-DF2": 2.51, "RPBE": 2.12}, {"member": "monolayer 1T-PtSe₂", "note": "The finer k-mesh moved r²SCAN+rVV10's binding energy from 4.53 to 4.81 eV, so it probably depends on the cell's size too. On that mesh the guest leaves a band partly filled, which at this coverage costs an energy that a lone atom wouldn't pay. The finer k-mesh moved r²SCAN+rVV10's barrier from 2.00 to 2.63 eV, so it probably depends on the cell's size too. On that mesh the guest leaves a band partly filled, which at this coverage costs an energy that a lone atom wouldn't pay.", "r²SCAN+rVV10": 4.81, "HSE06+rVV10": 4.91, "rev-vdW-DF2": 4.27, "RPBE": 3.66}, {"member": "monolayer 1T-PtS₂", "note": "In r²SCAN+rVV10 a minimum with an atom of the sheet out of its place lies 0.84 eV deeper. The finer k-mesh moved r²SCAN+rVV10's barrier from 1.72 to 2.21 eV, so it probably depends on the cell's size too.", "r²SCAN+rVV10": 4.17, "HSE06+rVV10": 4.3, "rev-vdW-DF2": 3.66, "RPBE": 3.01}, {"member": "monolayer 1T-SnS₂", "note": "In r²SCAN+rVV10 a minimum away from the opening lies 0.21 eV deeper. In its deepest minimum the guest has taken the site of one Sn, which it has pushed 2.0 Å away. That minimum still counts, as that atom keeps at least half of its bonds and this is a landing. The finer k-mesh moved r²SCAN+rVV10's barrier from 0.76 to 0.92 eV, so it probably depends on the cell's size too.", "r²SCAN+rVV10": 4.95, "HSE06+rVV10": 4.71, "rev-vdW-DF2": 4.94, "RPBE": 4.58}, {"member": "monolayer 1T-TiS₂", "note": "In r²SCAN+rVV10 a minimum away from the opening lies 0.13 eV deeper.", "r²SCAN+rVV10": 3.36, "HSE06+rVV10": 3.18, "rev-vdW-DF2": 3.04, "RPBE": 2.69}, {"member": "monolayer 1T-ZrS₂", "r²SCAN+rVV10": 2.83, "HSE06+rVV10": 2.79, "rev-vdW-DF2": 2.65, "RPBE": 2.23}, {"member": "monolayer GaS", "note": "In r²SCAN+rVV10 a minimum with an atom of the sheet out of its place lies 1.11 eV deeper.", "r²SCAN+rVV10": 2.3, "HSE06+rVV10": 2.31, "rev-vdW-DF2": 1.77, "RPBE": 1.26}, {"member": "monolayer GaSe", "note": "In r²SCAN+rVV10 a minimum with an atom of the sheet out of its place lies 0.8 eV deeper. The finer k-mesh moved r²SCAN+rVV10's barrier from 1.50 to 1.78 eV, so it probably depends on the cell's size too.", "r²SCAN+rVV10": 2.9, "HSE06+rVV10": 2.9, "rev-vdW-DF2": 2.32, "RPBE": 1.82}, {"member": "monolayer InSe", "note": "In r²SCAN+rVV10 a minimum with an atom of the sheet out of its place lies 0.52 eV deeper.", "r²SCAN+rVV10": 2.66, "HSE06+rVV10": 2.72, "rev-vdW-DF2": 2.21, "RPBE": 1.72}], "agreement": {"margin": 0.1, "all methods": {"on_each_member's_sign": {"agree": 17, "disagree": 0}, "on_each_pair's_order": {"agree": 107, "disagree": 11, "too_close_to_tell": 18}}, "rev-vdW-DF2 against r²SCAN+rVV10": {"on_each_member's_sign": {"agree": 17, "disagree": 0}, "on_each_pair's_order": {"agree": 118, "disagree": 2, "too_close_to_tell": 16}, "mean_difference": -0.355, "mean_absolute_difference_as_percent_of_the_mean_size": 10.7, "mean_absolute_difference_in_changes_between_members_as_percent_of_their_mean_size": 20.4}, "RPBE against r²SCAN+rVV10": {"on_each_member's_sign": {"agree": 17, "disagree": 0}, "on_each_pair's_order": {"agree": 113, "disagree": 6, "too_close_to_tell": 17}, "mean_difference": -0.816, "mean_absolute_difference_as_percent_of_the_mean_size": 24.7, "mean_absolute_difference_in_changes_between_members_as_percent_of_their_mean_size": 29.3}, "HSE06+rVV10 against r²SCAN+rVV10": {"on_each_member's_sign": {"agree": 15, "disagree": 0}, "on_each_pair's_order": {"agree": 87, "too_close_to_tell": 15}, "mean_difference": 0.09, "mean_absolute_difference_as_percent_of_the_mean_size": 4.6, "mean_absolute_difference_in_changes_between_members_as_percent_of_their_mean_size": 23.3}}}]}